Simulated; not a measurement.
{"material": "amorphous SiO₂/largely crystalline HfO₂ with an oxide layer of 75% Lu and 25% Sn", "family": "dipole layers between amorphous silica and largely crystalline hafnia", "design": {"dopant": "Sn", "codopant": "Lu", "share": 75}, "added_cations_1e14_per_cm2": {"Lu": 5.44, "Sn": 1.81}, "method": "Learned potentials made this structure. NEP89 quenched the two films, and PET-MAD relaxed them, and then, with every mass set to 25 u, melted the middle of the stack at 5000 K, held it at 3200 K for 4.5 ps, cooled it to 1400 K in 9 ps and then to 100 K, and relaxed it. r²SCAN at 500 eV (PAW, Γ point, dipole correction) then relaxed it for up to 12 steps, towards 0.12 eV/Å. Atoms tagged 0 stayed where the potentials put them, and those tagged 2 moved as one body. The undoped stacks' and crystalline oxides' values were calculated beforehand in the DFT code, with the same PAW files. A threshold shift is the vacuum step of a blank, which is the same stack with a layer of HfO₂, less this stack's.", "check_against_measurements": "This method missed its check: for six elements, differences between mean shifts were 0.32 V off, where 0.25 was allowed and predicting no change gives 0.44. That supports a large change's direction, and not its size. The other quantities are unchecked. No measured shift was compared for Lu. No measured shift was compared for Sn.", "limits": "There is no silicon channel, gate metal or fixed charge, and the layer was put at the interface by hand. The potentials have no explicit long-range electrostatics. PET-MAD's energies favour large dipoles more than r²SCAN's do, so it probably exaggerates differences between layers. The slab's free faces can set its gap. The melt's height is fixed by an assumed volume for each oxide, which the added thickness mostly repeats.", "note": "This is one small glass. Its step scatters from glass to glass by 0.6 to 1.2 V, depending on the layer, so only the mean of many is a prediction. A state's shares are as the DFT code divides it among the atoms, and another division would give other shares.", "zero_of_the_shifts": "The blank only adds HfO₂ to HfO₂, which should shift nothing, yet its vacuum step lies 0.26 ± 0.05 V from that of the stack with no layer, for an unknown cause. So the zero of these shifts is unsure by about that much, and those from the blank were mostly more negative than the measured ones.", "threshold_shift_of_all_cells_V": {"mean": -0.332, "standard_error": 0.072, "cells": 120, "mean_from_the_stack_with_no_layer": -0.061}, "r2SCAN": {"vacuum_step_hafnia_less_silica_eV": -2.025, "slab_gap_eV": 3.756, "highest_filled_state_shares": {"O": 0.88, "Si": 0.01, "Hf": 0.01, "Sn": 0.01, "Lu": 0.09}, "lowest_empty_state_shares": {"O": 0.4, "Si": 0.0, "Hf": 0.6, "Sn": 0.0, "Lu": 0.0}, "threshold_shift_V": 0.167, "largest_force_left_eV_per_angstrom": 0.099, "dopants": {"Lu": {"effective_coordination_number": 5.65, "oxygen_bond_angstrom": 2.225, "share_of_its_oxygens_on_Si": 0.38, "share_of_its_oxygens_on_Hf": 0.66}, "Sn": {"effective_coordination_number": 5.51, "oxygen_bond_angstrom": 2.063, "share_of_its_oxygens_on_Si": 0.33, "share_of_its_oxygens_on_Hf": 0.67}}, "Si_O_Si_bridges": 40, "oxygens_on_one_Si": 16, "O_O_bonds": 0}, "structure_from_the_learned_potentials": {"cell_angstrom": [10.5, 10.5, 29.0], "elements": "O O Si O Si O O O O O Si Si O O O O O O O Si O O Si O O O O O Si O O O O Si O Si O Si O O Si O O O Si O O O Si O Si Si Si Si Si O O O O O O O O O Si Si Si Si O Si O Si Hf O O O Hf Hf O O O O O O Hf Hf O O O O O O O O O O O O O O O Hf Hf O O Hf Hf O O Hf Hf O O O Hf O O Hf Hf Hf O Hf O O O O O Hf O O Hf Hf O Hf O O O O Hf Hf O O Hf Hf Sn O Sn O O O Lu O Lu O O Lu Lu O Lu O O O O Lu O", "tags": "000100110111100000111011001101010000010101100100101111111100111110000000112212212121222121111221222222112111122221221122112121122211211112121112111111111111111111111", "positions_angstrom": [[3.497, 2.172, 6.265], [4.709, 10.22, 8.592], [0.591, 2.062, 8.627], [7.416, 2.574, 9.225], [2.102, 1.363, 6.275], [1.678, 7.81, 5.168], [9.595, 3.283, 11.776], [3.195, 1.319, 10.083], [9.574, 1.588, 8.284], [8.736, 0.873, 10.644], [6.808, 3.967, 9.703], [9.301, 4.793, 11.265], [5.671, 3.554, 10.888], [1.025, 2.388, 5.61], [9.637, 4.157, 6.358], [4.038, 8.484, 5.82], [7.383, 0.137, 8.234], [5.687, 0.768, 6.425], [4.782, 7.826, 10.929], [5.304, 7.464, 12.444], [2.812, 4.036, 13.99], [10.448, 8.305, 8.9], [4.62, 1.013, 9.545], [7.825, 4.803, 10.606], [1.365, 6.654, 7.548], [8.922, 6.267, 7.979], [8.557, 7.547, 10.455], [2.342, 7.795, 9.812], [2.509, 8.99, 5.926], [9.386, 8.326, 12.953], [2.26, 10.498, 5.4], [0.804, 2.167, 10.194], [4.19, 7.248, 8.196], [8.236, 1.189, 9.102], [9.948, 6.637, 5.633], [6.011, 10.142, 7.567], [7.526, 5.428, 5.938], [3.802, 7.054, 9.807], [5.747, 3.474, 6.34], [5.003, 8.403, 13.777], [4.978, 2.168, 6.88], [9.178, 5.865, 12.519], [9.71, 0.914, 13.222], [4.911, 2.234, 8.523], [9.001, 5.64, 6.487], [6.911, 7.283, 12.446], [5.216, 6.1, 6.3], [1.629, 1.094, 7.824], [9.603, 3.329, 16.894], [0.963, 3.523, 7.987], [0.905, 6.957, 19.178], [9.563, 6.93, 9.326], [5.96, 2.178, 11.845], [1.928, 1.37, 11.046], [8.478, 7.336, 12.073], [3.662, 5.527, 10.261], [3.474, 8.283, 16.062], [2.379, 2.388, 12.216], [6.573, 4.87, 8.393], [2.074, 9.091, 7.478], [7.413, 2.096, 12.483], [5.648, 0.953, 10.82], [0.486, 3.681, 16.193], [1.462, 10.402, 11.317], [8.962, 1.745, 12.049], [6.244, 4.941, 6.786], [4.938, 7.596, 6.828], [1.471, 7.997, 8.473], [6.199, 8.6, 7.1], [1.042, 6.544, 5.949], [1.518, 5.007, 5.665], [0.704, 3.779, 6.385], [2.21, 9.926, 15.988], [0.934, 0.88, 16.642], [6.197, 6.664, 22.017], [9.697, 4.141, 21.828], [9.542, 3.915, 19.75], [7.946, 5.549, 22.31], [7.942, 9.428, 23.763], [7.901, 10.495, 20.165], [6.196, 4.14, 21.826], [5.823, 2.601, 18.35], [2.696, 6.664, 22.019], [0.947, 5.499, 19.969], [4.446, 5.55, 22.309], [0.945, 0.302, 22.295], [7.949, 6.989, 23.83], [9.972, 7.237, 18.471], [9.695, 1.421, 22.009], [4.889, 2.476, 13.008], [9.38, 10.249, 17.971], [0.886, 8.163, 20.264], [7.914, 2.804, 19.904], [4.444, 9.429, 23.767], [4.446, 6.988, 23.832], [8.024, 5.34, 20.166], [6.193, 9.392, 21.814], [4.444, 4.175, 23.778], [9.696, 6.667, 22.008], [4.444, 1.733, 23.824], [9.696, 9.395, 21.812], [6.197, 8.139, 23.4], [6.32, 4.17, 19.627], [4.398, 10.494, 20.197], [2.696, 9.39, 21.813], [7.931, 6.618, 17.728], [9.488, 9.131, 19.596], [4.4, 0.207, 15.895], [6.029, 10.463, 18.007], [0.945, 5.549, 22.308], [9.696, 8.137, 23.394], [0.947, 4.176, 23.78], [0.945, 1.733, 23.826], [4.546, 8.017, 19.469], [2.696, 8.138, 23.4], [2.695, 1.416, 22.008], [4.064, 5.702, 15.742], [1.154, 1.35, 18.605], [9.696, 2.883, 23.407], [6.196, 2.882, 23.406], [2.779, 10.3, 18.044], [5.75, 9.183, 15.649], [7.944, 4.175, 23.782], [0.399, 9.158, 15.279], [2.694, 4.14, 21.824], [4.45, 4.933, 20.162], [1.847, 7.848, 13.351], [4.444, 0.3, 22.294], [0.941, 6.988, 23.83], [6.195, 1.416, 22.011], [4.428, 1.329, 17.638], [2.638, 4.038, 19.688], [7.945, 1.733, 23.828], [2.815, 9.095, 19.721], [0.924, 0.078, 20.081], [3.006, 2.252, 18.809], [2.827, 4.867, 17.92], [0.944, 9.428, 23.766], [2.393, 4.436, 15.982], [7.946, 0.303, 22.294], [2.276, 7.404, 18.441], [7.727, 8.098, 19.242], [6.086, 9.298, 19.671], [2.696, 2.882, 23.404], [3.214, 7.006, 14.479], [6.171, 7.76, 16.965], [3.229, 2.06, 14.114], [9.008, 4.617, 17.759], [3.483, 2.543, 16.098], [10.22, 5.614, 10.154], [7.785, 1.308, 18.364], [1.487, 6.127, 15.342], [10.254, 7.116, 14.697], [9.87, 2.4, 18.272], [6.264, 5.467, 18.122], [3.724, 4.33, 11.956], [9.382, 0.313, 15.587], [2.293, 0.321, 14.18], [4.362, 6.607, 17.675], [0.913, 2.976, 19.982], [4.425, 6.14, 12.915], [7.462, 10.002, 15.395], [8.57, 2.289, 16.211], [0.709, 9.592, 12.982], [8.675, 6.825, 15.967]]}, "structure_after_r2SCAN": {"cell_angstrom": [10.5, 10.5, 29.0], "elements": "O O Si O Si O O O O O Si Si O O O O O O O Si O O Si O O O O O Si O O O O Si O Si O Si O O Si O O O Si O O O Si O Si Si Si Si Si O O O O O O O O O Si Si Si Si O Si O Si Hf O O O Hf Hf O O O O O O Hf Hf O O O O O O O O O O O O O O O Hf Hf O O Hf Hf O O Hf Hf O O O Hf O O Hf Hf Hf O Hf O O O O O Hf O O Hf Hf O Hf O O O O Hf Hf O O Hf Hf Sn O Sn O O O Lu O Lu O O Lu Lu O Lu O O O O Lu O", "tags": "000100110111100000111011001101010000010101100100101111111100111110000000112212212121222121111221222222112111122221221122112121122211211112121112111111111111111111111", "positions_angstrom": [[3.497, 2.172, 6.265], [4.709, 10.22, 8.592], [0.591, 2.062, 8.627], [7.403, 2.573, 9.249], [2.102, 1.363, 6.275], [1.678, 7.81, 5.168], [9.546, 3.386, 11.778], [3.094, 1.185, 9.943], [9.574, 1.588, 8.284], [8.701, 0.912, 10.657], [6.749, 3.958, 9.701], [9.204, 4.887, 11.273], [5.564, 3.589, 10.846], [1.025, 2.388, 5.61], [9.637, 4.157, 6.358], [4.038, 8.484, 5.82], [7.383, 0.137, 8.234], [5.687, 0.768, 6.425], [4.685, 7.911, 10.851], [5.081, 7.549, 12.389], [2.494, 4.041, 13.801], [10.448, 8.305, 8.9], [4.575, 1.011, 9.537], [7.74, 4.822, 10.611], [1.365, 6.654, 7.548], [8.922, 6.267, 7.979], [8.379, 7.574, 10.324], [2.301, 7.767, 9.813], [2.509, 8.99, 5.926], [9.01, 8.488, 12.785], [2.26, 10.498, 5.4], [0.797, 2.261, 10.185], [4.19, 7.248, 8.196], [8.236, 1.189, 9.102], [9.948, 6.637, 5.633], [6.011, 10.142, 7.567], [7.526, 5.428, 5.938], [3.765, 7.058, 9.771], [5.747, 3.474, 6.34], [4.737, 8.559, 13.643], [4.978, 2.168, 6.88], [8.971, 5.997, 12.489], [9.5, 1.056, 13.19], [4.911, 2.234, 8.523], [9.001, 5.64, 6.487], [6.669, 7.266, 12.368], [5.216, 6.1, 6.3], [1.629, 1.094, 7.824], [8.978, 3.612, 16.504], [0.963, 3.523, 7.987], [0.262, 7.284, 18.807], [9.517, 6.974, 9.308], [5.815, 2.267, 11.867], [1.88, 1.329, 10.954], [8.2, 7.406, 11.93], [3.663, 5.525, 10.193], [3.051, 8.598, 15.813], [2.466, 2.265, 12.116], [6.573, 4.87, 8.393], [2.074, 9.091, 7.478], [7.305, 2.251, 12.414], [5.508, 1.004, 10.884], [-0.157, 3.985, 15.777], [1.235, 10.413, 11.126], [8.834, 1.891, 11.991], [6.244, 4.941, 6.786], [4.938, 7.596, 6.828], [1.471, 7.997, 8.473], [6.199, 8.6, 7.1], [1.042, 6.544, 5.949], [1.518, 5.007, 5.665], [0.704, 3.779, 6.385], [1.571, 10.076, 15.747], [0.337, 1.121, 16.331], [5.537, 7.029, 21.624], [9.037, 4.506, 21.434], [8.916, 4.228, 19.361], [7.287, 5.914, 21.916], [7.282, 9.793, 23.37], [7.233, 10.82, 19.778], [5.537, 4.505, 21.433], [5.202, 2.838, 18.084], [2.036, 7.028, 21.626], [0.289, 5.836, 19.604], [3.786, 5.915, 21.916], [0.285, 0.666, 21.902], [7.29, 7.354, 23.436], [9.342, 7.566, 18.094], [9.036, 1.786, 21.616], [4.806, 2.602, 13.074], [8.744, 10.54, 17.628], [0.25, 8.47, 19.919], [7.307, 3.111, 19.538], [3.784, 9.794, 23.374], [3.786, 7.353, 23.44], [7.378, 5.665, 19.752], [5.534, 9.757, 21.421], [3.785, 4.54, 23.386], [9.037, 7.031, 21.614], [3.784, 2.098, 23.431], [9.037, 9.76, 21.419], [5.537, 8.504, 23.007], [5.683, 4.445, 19.276], [3.797, 10.848, 19.754], [2.036, 9.755, 21.42], [7.286, 6.882, 17.472], [8.859, 9.451, 19.256], [3.998, 0.668, 15.47], [5.433, 10.684, 17.576], [0.285, 5.914, 21.915], [9.037, 8.502, 23.002], [0.287, 4.54, 23.387], [0.286, 2.098, 23.433], [3.882, 8.299, 19.234], [2.036, 8.503, 23.007], [2.035, 1.781, 21.615], [3.527, 5.912, 15.544], [0.551, 1.679, 18.259], [9.036, 3.247, 23.014], [5.536, 3.247, 23.013], [2.186, 10.591, 17.715], [5.265, 9.498, 15.503], [7.285, 4.54, 23.389], [-0.141, 9.272, 15.106], [2.034, 4.504, 21.431], [3.8, 5.301, 19.745], [1.586, 8.112, 13.08], [3.784, 0.665, 21.901], [0.281, 7.353, 23.437], [5.536, 1.781, 21.618], [3.812, 1.57, 17.443], [1.985, 4.344, 19.334], [7.286, 2.098, 23.435], [2.18, 9.393, 19.376], [0.273, 0.402, 19.709], [2.399, 2.535, 18.605], [2.094, 5.153, 17.578], [0.285, 9.793, 23.373], [1.819, 4.628, 15.625], [7.286, 0.668, 21.901], [1.624, 7.75, 18.055], [7.139, 8.359, 19.049], [5.478, 9.534, 19.271], [2.036, 3.247, 23.011], [2.838, 7.248, 14.252], [5.589, 8.092, 16.909], [3.064, 2.056, 14.09], [8.385, 4.892, 17.387], [2.842, 2.756, 16.023], [10.16, 5.709, 10.21], [7.17, 1.618, 17.982], [1.019, 6.347, 14.967], [9.676, 7.261, 14.546], [9.272, 2.706, 17.894], [5.638, 5.676, 17.748], [3.587, 4.362, 11.914], [8.885, 0.536, 15.316], [1.81, 0.468, 14.018], [3.741, 6.828, 17.464], [0.259, 3.295, 19.639], [4.142, 6.268, 12.837], [6.973, 10.211, 15.112], [7.955, 2.532, 15.866], [0.339, 9.732, 12.772], [7.992, 7.058, 15.697]]}, "run_times": ["melt and quench of 2 cells with the learned potential PET-MAD, 64 runs (165 atoms): 3,863 to 7,156 s each on 4 vCPUs (AMD EPYC).", "r²SCAN relaxation, 128 runs (165 atoms): 141 to 1,082 s each on 16 vCPUs (AMD EPYC, Intel Xeon).", "HSE06 single point, 4 runs (165 atoms): 471 to 678 s each on 16 vCPUs (AMD EPYC)."]}